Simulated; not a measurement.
{"formula": "NpPu2F8", "space_group": "C2/m", "property": "magnetic ground state among collinear orders", "method": {"name": "r²SCAN", "program": "dft", "known_error": "On compounds of Ce, Yb and the actinides in our tests, it told rightly whether a magnet has a net moment or is an antiferromagnet in 29 of 41, and gave moments to 30 of 43 that have no magnetic order."}, "notes": ["The moments are spins alone, and a site's is that within a sphere whose radius is about 0.4 of its atom's shortest bond.", "The values with spin–orbit coupling rest on a further run, with no atom moved and the spins started along c. All the others leave it out. A small change in an actinide's spin doesn't show that the coupling matters little.", "The polarisation is averaged over about 0.1 eV.", "A partly filled 5f shell has several states in r²SCAN, and a calculation can end in one that is up to 0.1 eV per atom above the lowest, with another gap and another ranking of the magnetic orders. In our tests, r²SCAN's volumes for metals with moments on uranium, plutonium or americium ran from 6% too small to 15% too large.", "The moments on neptunium and plutonium are the spins alone, without the orbital moment, which opposes the spin and is usually as large or larger. The real moments on neptunium and plutonium, and their order, may be quite different, and in many such metals they vanish. With five 5f electrons plutonium's real moment is about 1 μB at most, and with six it is zero, so a larger spin here doesn't mean a larger real moment.", "Without a U, r²SCAN can turn an insulating oxide or halide with moments into a metal.", "r²SCAN can give a metal moments that are too large, or that the real one lacks, and can choose the wrong order."], "caution": "Some of these results are doubtful; see the notes after them.", "structure": {"cell": {"a": 13.953, "b": 4.043, "c": 5.864, "beta": 113.44}, "sites": [["Np", "2a", 0, 0, 0], ["Pu", "4i", 0.3257, 0, 0.3258], ["F", "4i", 0.0963, 0, 0.4364], ["F", "4i", 0.1648, 0, 0.9405], ["F", "4i", 0.3006, 0, 0.709], ["F", "4i", 0.4783, 0, 0.2076]], "relaxed_in": "r²SCAN", "starting_structure": "a calculated one from the Alexandria database"}, "values": {"magnetic_order": "ferromagnetic", "kind_of_order_is_decided_in_this_method": false, "net_moment_μB_per_formula_unit": 15.0, "magnetisation_T": 1.15, "site_moments_μB": {"Np": 3.52, "Pu": 4.84}, "spin_polarisation_at_fermi_level_percent": 100, "whole_band_gap_of_the_insulating_spin_eV": 7.65, "with_spin_orbit": {"sizes_of_spin_moments_μB": {"Np": 3.4, "Pu": 4.69}, "net_spin_moment_μB_per_formula_unit": 14.61}, "without_it_on_the_same_k_points": {"sizes_of_spin_moments_μB": {"Np": 3.52, "Pu": 4.84}, "net_spin_moment_μB_per_formula_unit": 15.0}, "list_of_orders": [{"order": "parallel spins", "energy_meV_per_magnetic_atom": 0}, {"order": "spins opposed in all of the Pu–Pu pairs at 4.00 Å, all at 4.10 Å and none of the Np–Pu pairs at 4.18 Å", "energy_meV_per_magnetic_atom": 2.5}, {"order": "spins opposed in all of the Pu–Pu pairs at 4.00 Å, none at 4.10 Å and all of the Np–Pu pairs at 4.18 Å", "energy_meV_per_magnetic_atom": 2.5}, {"order": "Np opposed to Pu (spins opposed in none of the Pu–Pu pairs at 4.00 Å, none at 4.10 Å and all of the Np–Pu pairs at 4.18 Å)", "energy_meV_per_magnetic_atom": 36}]}, "ground_state": {"method": "r²SCAN", "program": "dft", "energy_above_hull_meV_per_atom": 32}, "notes_on_the_results": {"notes": ["By their coarse meshes of k-points, the list's energies can be several meV off.", "The magnetic order is undecided, since the lowest states are too close to rank with confidence. One of them has a net moment of 7.0 μB per formula unit, and the values are for another.", "This is the lowest state found from 14 collinear starts. The list's distances and energies, per Np or Pu atom, are from rougher runs with fewer k-points, on the structure relaxed from parallel spins. With the two compared states relaxed and with the full k-points, the best other state, with Np opposed to Pu, lies 2.8 meV per Np or Pu atom higher. The list leaves out further states, from +2.7 up.", "The ground state's Fermi level lies less than 0.1 eV above a gap of about 0.4 eV, with 1 electron between them for every 11 atoms. It is a half-metal, with its gap in the minority spin. DFT can miss strong correlation in the 5f bands of neptunium and plutonium, so the real states at the Fermi level may be quite different."]}}